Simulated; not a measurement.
{"formula": "Ac2ONI", "space_group": "I-4m2", "property": "spin–orbit splittings at the band edges", "method": {"name": "r²SCAN with spin–orbit coupling", "program": "dft", "known_error": "In our tests on 11 semiconductors with no atom heavier than tellurium, r²SCAN's split-off energies were typically 5% under the measured ones (in Carrier and Wei, arXiv:cond-mat/0403409), while its gaps are usually too narrow, and its spin splittings have had only one test against measurement (Sakano et al., arXiv:1205.3005)."}, "notes": ["The bands, and so the gap, were made self-consistent with spin–orbit coupling, with no atom moved.", "Coordinates of k are in the reciprocal axes of the conventional cell.", "The remaining notes are on the crystal's structure and ground state.", "The gap in r²SCAN+rVV10 is typically 20 to 30% too narrow, by our tests."], "values": {"r²SCAN_gap_without_the_coupling_eV": 1.63, "r²SCAN_gap_with_the_coupling_eV": 1.62, "valence_top_at": "zone-boundary point k = (0.5, 0.5, 0.5)", "conduction_bottom_at": "zone-boundary point k = (0, 0, 1)", "valence_spin_splitting_meV": 47, "conduction_spin_splitting_meV": 0, "conduction_spin_splitting_coefficient_α_eV_Å": "under 0.05"}, "structure": {"cell": {"a": 4.32, "c": 14.121}, "sites": [["Ac", "4e", 0, 0, 0.3325], ["O", "2c", 0, 0.5, 0.25], ["N", "2d", 0, 0.5, 0.75], ["I", "2a", 0, 0, 0]], "relaxed_in": "r²SCAN+rVV10", "starting_structure": "a calculated one from the Alexandria database"}, "ground_state": {"method": "r²SCAN+rVV10", "program": "dft", "energy_above_hull_meV_per_atom": 0, "magnetic_order": "none"}, "notes_on_the_results": {"notes": ["Without the coupling, neither edge is a threefold level that lies clear of the other bands, so no split-off energy is given.", "Spins at the valence edge: the band's two branches lie 47 meV apart, with their spins along [0 0 1]. The edge is a valley away from the k-points at which time reversal makes them meet, so it has no linear coefficient. Of such points the band comes nearest to the edge at the zone-boundary point k = (0.5, 0.5, 0), 23 meV lower, near which its branches part by 2αk, with α of 0.32 eV Å along [1 1 0], 0.17 along [0 0 1], and 0.13 at right angles to both.", "Spins at the conduction edge: the band's two branches lie within 1 meV of each other. Near the zone-boundary point k = (0, 0, 1) they have no splitting that is linear in k, or one with a coefficient under 0.05 eV Å. The fit gives about 0.030, which is too small to be resolved here."]}, "run_times": {"this_property": ["r²SCAN single point, 2 runs (5 atoms): 8 s (64 k-points) and 18 s (288 k-points) on 4 vCPUs (Intel Xeon).", "r²SCAN single point with band energies, 2 runs (5 atoms, 64 k-points): 4 s (bands at 7 k-points) and 9 s (bands at 54 k-points) on 4 vCPUs (AMD EPYC).", "r²SCAN+SOC single point with band energies (5 atoms, 64 k-points, with a search for the band edges over many further k-points): 43 s on 16 vCPUs (Intel Xeon).", "Together these used 14 vCPU-minutes."]}}